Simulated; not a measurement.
{"subject": "A step of wet etching: the Sn–O bond of SnF₃–OSn(OH)₃, attacked in water by H₂O₂, keeping its O–O bond, with 3 further water molecules", "context": "The cluster is a free molecule that stands for one site of SnO₂, with no lattice to hold it. A metal starts with at most four neighbours here, fewer than it has in many solids, and so may react far more easily than its film. Its levels include its uptake of water, which is taken to be fast, so they aren't like for like with a nonmetal's. It can take up only the case's own few waters, which it shares with any second metal, so it may still have too few. The etchant is met in peroxide baths. Clusters and etchants are crossed systematically, so this needn't be a workable etch, and one step's rate isn't a film's etch rate.", "cluster_smiles": "[OH][Sn]([OH])([OH])[O:2][Sn:1]([F])([F])[F]", "etchant_smiles": "[OH:3]O", "numbered_atoms": "1 is the centre, 2 leaves it, and 3 or an atom like it attacks. Protons on N, O, S and halogens are free to move, so the names are of the starting forms.", "total_charge": 0, "method": {"search": "A learned potential (OrbMol-v2), with a correction for the solvent that we fitted to DFT, searched at random for the complexes, intermediates and saddles, with protons passing directly or by way of the other molecules. It kept only paths on which the named etchant breaks the named bond, though a water may bind the centre too, and which leave the cluster's other bonds whole. So an attack by another of the molecules, on another bond or on a capping group may be faster. It also left out structures with a further bridge to a metal, which can be much lower. Most of that search ran on a quicker network that we taught to copy the potential, which then refined the lowest. A second search tried more of the waters on each metal, and other ways of sharing them and their protons, at the minima and saddles of the likelier paths, and a third did so again at those that then seemed to decide the barrier. DFT converged those that seemed clearly lower, and ωB97M-V chose among them. B3LYP-D4 binds each of a metal's ligands about 10 kJ/mol more weakly than ωB97M-V. That, and its liking for H₃O⁺, were then allowed for in choosing those forms, the paths and the side wells. All structures are closed shells, so no path by way of radicals, or of the solid's own electrons and holes, was searched.", "structures_and_vibrations": "B3LYP-D4 in PySCF, in a C-PCM continuum of water with SMD's radii (but at least 2 Å for metals), then converged the lowest candidates, followed each saddle downhill to both its ends by relaxations in short steps, and gave the vibrations, by differences of its forces. Its basis is def2-SVP on H to F, and def2-TZVP on heavier atoms without the main groups' f functions, with diffuse functions on N, chalcogens and halogens. Every structure, vibration and energy here is from DFT or beyond. ", "energies": "Final energies are single points by PySCF, in the def2-TZVPD basis with density fitting, in SMD's continuum of water at 25 °C, with SMD18's radii for Br and I and at least 2 Å for each metal. Elements past Kr have def2's scalar-relativistic core potentials, and there is no other relativity, no spin–orbit coupling and no counterpoise correction. The second continuum is C-PCM, with 1.2 times the van der Waals radii (1.32 Å for H, and at least 2.4 Å for metals) and no surface tensions. The values in a vacuum are on the same structures. There most ions with two or more negative charges don't bind their last electrons, which only the basis holds in. CCSD(T) is a composite estimate of its basis limit in a vacuum, with ωB97M-V's solvation energy added: Hartree–Fock in quadruple zeta, MP2's correlation extrapolated from triple and quadruple zeta (both by PySCF), and Psi4's DLPNO-CCSD(T) less its local MP2 in triple zeta, with its normal cut-offs, but for a tight one on pairs and looser ones on triples. The bases are jun-cc-pV(n+d)Z for H, B to F and Al to Cl, cc-pwCVnZ for the d block, and aug-cc-pwCVnZ less its highest diffuse shell for the heavier p block, with core potentials from Cu on. The d block's outer cores and the heavier p block's d shells are correlated, and other cores are frozen. On 14 small reactions of ours, the local approximation was 0.014 eV (0.6% of their mean size) from canonical CCSD(T) on average, and at most 0.04 eV (3%), and bound every complex a little too weakly.", "charges_and_bond_orders": "Charges, Wiberg's bond orders (both in intrinsic atomic orbitals) and frontier levels are ωB97M-V's in SMD. Atoms are numbered by their lines in that point's own structure, and angles are in degrees.", "free_energies": "A free energy adds to each method's energy the zero-point and thermal terms of a rigid rotor and harmonic oscillator, with Grimme's free-rotor entropy for soft modes, at 1 mol/L. Each state is the lowest arrangement that was found for it, with no symmetry number or entropy of conformers, so values are for one bond. Changes of conformer and of hydrogen bonds, the moves of protons away from an intermediate's centre or within the reactants' and products' complexes, and a metal's uptake of water are all taken to be fast.", "barriers_and_rates": "The barrier is the largest rise in free energy along the path, from the separate reactants, their complex, or any intermediate that is reached before that rise's top. B3LYP-D4, with estimated thermal terms, judges which minima off the path are so reached. But where such a minimum seemed deep enough to raise the barrier, and its way in lay within about 30 kJ/mol of that top, ωB97M-V at 25 °C settles it for all methods. Every method's barrier is along the path that is lowest by ωB97M-V, which needn't be its own lowest. Rates are Eyring's, with no tunnelling or recrossing. The continuum is that of pure water at 25 °C at every temperature, which is a rough stand-in for a hot or concentrated bath, and its own entropy is counted in the energy. Bringing molecules together costs a gas's entropy here, so a barrier from the separate reactants probably grows too fast with temperature, by roughly 15 kJ/mol in 100 K, and these rates give no reliable activation energy."}, "known_errors": "These calculations missed their check against measurements, in every method. On 31 measured rates of molecules in water, ωB97M-V's barriers are 13 kJ/mol (17%) off on average, which is over a hundredfold in rate. It orders 49 of 53 clearly different pairs of molecules' rates rightly, but its differences are about as far off as the measured ones are large. Against 19 etch rates of Si, Ge and their compounds, each taken as one site's barrier, it's 27 kJ/mol (30%) off, and orders only 16 of 21 clear pairs rightly, so it doesn't predict selectivities. Its 22 activation energies are 30 kJ/mol (51%) too low on average. No molecule tested an oxidation, fluoride's attack on Si, or any bond of Si or Ge but Si–O, and nothing tested HfO₂, ZrO₂, a low-k film or any III–V compound but AlN. For metals, ωB97M-V's barriers are 15 kJ/mol (29%) too low on average for eight exchanges on dissolved Al and Ga. Against nine etch rates of metals' oxides they are 44 (54%) too low, and order only 8 of 14 clear pairs rightly. In our own tests, three new searches in place of the one, with an earlier and less thorough way of following them up, moved 102 barriers by 4 kJ/mol (6%) on average, 13 of them by over 10, and by at most 26. Converging and vibrating the structures again in a triple-zeta basis on every atom moved 21 smaller cases' barriers by 1.2 kJ/mol (1.4%) on average, and by at most 4. The forces leave out the grid's response. Adding it, on a finer grid, moved 34 structures' free energies by 0.3 kJ/mol on average (0.4% of a typical barrier), and by at most 3.", "separate_reactants": {"about": "The zero of every level is the cluster alone at 1 mol/L, and the etchant together with its waters at 1 mol/L, each in the continuum. Its metal has taken up no more water there, so the other levels include any that it then binds.", "cluster": {"centre": "Sn6", "centre's_charge": 2.23, "centre's_neighbours": [{"atoms": "Sn6–O5", "group": "O(Sn), which leaves", "length_ang": 1.921, "bond_order": 0.82, "charge": -1.0, "hydrogen_bonds_accepted": 0}, {"atoms": "Sn6–F7", "group": "F", "length_ang": 1.934, "bond_order": 0.6, "charge": -0.6, "hydrogen_bonds_accepted": 0, "angle_from_the_leaving_atom": 111}, {"atoms": "Sn6–F8", "group": "F", "length_ang": 1.937, "bond_order": 0.59, "charge": -0.61, "hydrogen_bonds_accepted": 0, "angle_from_the_leaving_atom": 116}, {"atoms": "Sn6–F9", "group": "F", "length_ang": 1.938, "bond_order": 0.59, "charge": -0.61, "hydrogen_bonds_accepted": 0, "angle_from_the_leaving_atom": 116}], "highest_filled_eV": -11.684, "lowest_empty_eV": -1.224, "imaginary_modes_counted_as_real_per_cm": ["17i"]}, "etchant_with_its_waters": {"molecules": "H₂O₂ + 3 H₂O", "highest_filled_eV": -10.452}}, "mechanism": "binding first: the metal takes a new group, beside its waters or in place of one, and the bond breaks afterwards", "lowest_path_found": [{"point": "the reactants' complex", "molecules": "Sn₂H₉O₇F₃ + H₂O₂", "free_energy_at_25_C_kJ_per_mol": {"ωB97M-V": -138.0, "PBE0-D3(BJ)": -126.6, "r²SCAN-D4": -151.4, "LC-ωPBE-D3(BJ)": -136.5, "ωB97M-V in C-PCM": -153.4}, "energy_without_thermal_terms_by_ωB97M-V_kJ_per_mol": -223.2, "centre": "Sn6", "centre's_charge": 2.11, "centre's_neighbours": [{"atoms": "Sn6–O5", "group": "OH(Sn), which leaves", "length_ang": 2.061, "bond_order": 0.48, "charge": -0.86, "hydrogen_bonds_accepted": 0}, {"atoms": "Sn6–O1", "group": "OH₂", "length_ang": 2.151, "bond_order": 0.38, "charge": -0.72, "hydrogen_bonds_accepted": 0, "angle_from_the_leaving_atom": 87}, {"atoms": "Sn6–F7", "group": "F", "length_ang": 1.98, "bond_order": 0.51, "charge": -0.66, "hydrogen_bonds_accepted": 0, "angle_from_the_leaving_atom": 93}, {"atoms": "Sn6–F8", "group": "F", "length_ang": 1.98, "bond_order": 0.51, "charge": -0.66, "hydrogen_bonds_accepted": 0, "angle_from_the_leaving_atom": 172}, {"atoms": "Sn6–F9", "group": "F", "length_ang": 1.981, "bond_order": 0.5, "charge": -0.66, "hydrogen_bonds_accepted": 0, "angle_from_the_leaving_atom": 92}, {"atoms": "Sn6–O12", "group": "OH₂", "length_ang": 2.147, "bond_order": 0.38, "charge": -0.72, "hydrogen_bonds_accepted": 0, "angle_from_the_leaving_atom": 87}]}, {"point": "saddle 1", "what": "Between the two ends of its descents, Sn6–O10 forms.", "unstable_mode_per_cm": "58i", "that_mode_mostly_changes": ["Sn6–O10"], "free_energy_at_25_C_kJ_per_mol": {"ωB97M-V": -102.7, "PBE0-D3(BJ)": -81.6, "r²SCAN-D4": -115.3, "LC-ωPBE-D3(BJ)": -91.6, "ωB97M-V in C-PCM": -115.0}, "energy_without_thermal_terms_by_ωB97M-V_kJ_per_mol": -193.9, "centre": "Sn6", "centre's_charge": 2.05, "centre's_neighbours": [{"atoms": "Sn6–O5", "group": "O(Sn), which leaves", "length_ang": 1.961, "bond_order": 0.7, "charge": -1.03, "hydrogen_bonds_accepted": 0}, {"atoms": "Sn6–F7", "group": "F", "length_ang": 2.038, "bond_order": 0.42, "charge": -0.65, "hydrogen_bonds_accepted": 1, "angle_from_the_leaving_atom": 90}, {"atoms": "Sn6–F8", "group": "F", "length_ang": 2.06, "bond_order": 0.4, "charge": -0.64, "hydrogen_bonds_accepted": 1, "angle_from_the_leaving_atom": 89}, {"atoms": "Sn6–F9", "group": "F", "length_ang": 1.976, "bond_order": 0.51, "charge": -0.66, "hydrogen_bonds_accepted": 0, "angle_from_the_leaving_atom": 105}, {"atoms": "Sn6–O10", "group": "OH(O)", "length_ang": 2.983, "bond_order": 0.07, "charge": -0.43, "hydrogen_bonds_accepted": 0, "angle_from_the_leaving_atom": 78}, {"atoms": "Sn6–O13", "group": "OH", "length_ang": 1.983, "bond_order": 0.69, "charge": -0.92, "hydrogen_bonds_accepted": 0, "angle_from_the_leaving_atom": 148}]}, {"point": "intermediate 1", "what": "an intermediate with the bond whole, and a new group other than water on the metal", "molecules": "Sn₂H₁₁O₉F₃", "free_energy_at_25_C_kJ_per_mol": {"ωB97M-V": -124.2, "PBE0-D3(BJ)": -104.8, "r²SCAN-D4": -140.3, "LC-ωPBE-D3(BJ)": -117.7, "ωB97M-V in C-PCM": -140.1}, "energy_without_thermal_terms_by_ωB97M-V_kJ_per_mol": -209.7, "centre": "Sn6", "centre's_charge": 2.04, "centre's_neighbours": [{"atoms": "Sn6–O5", "group": "O(Sn), which leaves", "length_ang": 2.002, "bond_order": 0.61, "charge": -1.05, "hydrogen_bonds_accepted": 0}, {"atoms": "Sn6–F7", "group": "F", "length_ang": 1.995, "bond_order": 0.48, "charge": -0.67, "hydrogen_bonds_accepted": 0, "angle_from_the_leaving_atom": 94}, {"atoms": "Sn6–F8", "group": "F", "length_ang": 2.004, "bond_order": 0.47, "charge": -0.68, "hydrogen_bonds_accepted": 0, "angle_from_the_leaving_atom": 175}, {"atoms": "Sn6–F9", "group": "F", "length_ang": 2.0, "bond_order": 0.48, "charge": -0.67, "hydrogen_bonds_accepted": 0, "angle_from_the_leaving_atom": 90}, {"atoms": "Sn6–O10", "group": "OH(O)", "length_ang": 2.302, "bond_order": 0.27, "charge": -0.4, "hydrogen_bonds_accepted": 0, "angle_from_the_leaving_atom": 90}, {"atoms": "Sn6–O13", "group": "OH", "length_ang": 2.075, "bond_order": 0.48, "charge": -0.86, "hydrogen_bonds_accepted": 2, "angle_from_the_leaving_atom": 93}]}, {"point": "saddle 2", "what": "Between the two ends of its descents, H18 moves from O10 to O14 and H24 moves from O14 to O5.", "unstable_mode_per_cm": "480i", "that_mode_mostly_changes": ["O10–H18", "O14–H18"], "free_energy_at_25_C_kJ_per_mol": {"ωB97M-V": -92.9, "PBE0-D3(BJ)": -84.4, "r²SCAN-D4": -117.7, "LC-ωPBE-D3(BJ)": -88.3, "ωB97M-V in C-PCM": -103.8}, "energy_without_thermal_terms_by_ωB97M-V_kJ_per_mol": -173.2, "centre": "Sn6", "centre's_charge": 2.06, "centre's_neighbours": [{"atoms": "Sn6–O5", "group": "O(Sn), which leaves", "length_ang": 2.023, "bond_order": 0.59, "charge": -1.01, "hydrogen_bonds_accepted": 1}, {"atoms": "Sn6–F7", "group": "F", "length_ang": 1.985, "bond_order": 0.5, "charge": -0.66, "hydrogen_bonds_accepted": 0, "angle_from_the_leaving_atom": 176}, {"atoms": "Sn6–F8", "group": "F", "length_ang": 1.986, "bond_order": 0.5, "charge": -0.66, "hydrogen_bonds_accepted": 0, "angle_from_the_leaving_atom": 92}, {"atoms": "Sn6–F9", "group": "F", "length_ang": 2.016, "bond_order": 0.44, "charge": -0.63, "hydrogen_bonds_accepted": 1, "angle_from_the_leaving_atom": 93}, {"atoms": "Sn6–O10", "group": "O(O)", "length_ang": 2.172, "bond_order": 0.39, "charge": -0.45, "hydrogen_bonds_accepted": 1, "angle_from_the_leaving_atom": 90}, {"atoms": "Sn6–O12", "group": "OH₂", "length_ang": 2.18, "bond_order": 0.36, "charge": -0.72, "hydrogen_bonds_accepted": 0, "angle_from_the_leaving_atom": 92}], "other_changing_bonds": [{"atoms": "O5–H24", "length_ang": 1.653, "bond_order": 0.13}, {"atoms": "O10–H18", "length_ang": 1.234, "bond_order": 0.39}, {"atoms": "O14–H18", "length_ang": 1.188, "bond_order": 0.44}]}, {"point": "intermediate 2", "what": "an intermediate with the bond whole, and a new group other than water on the metal", "molecules": "Sn₂H₁₁O₉F₃", "free_energy_at_25_C_kJ_per_mol": {"ωB97M-V": -150.0, "PBE0-D3(BJ)": -128.7, "r²SCAN-D4": -165.5, "LC-ωPBE-D3(BJ)": -142.6, "ωB97M-V in C-PCM": -160.4}, "energy_without_thermal_terms_by_ωB97M-V_kJ_per_mol": -240.8, "centre": "Sn6", "centre's_charge": 2.08, "centre's_neighbours": [{"atoms": "Sn6–O5", "group": "OH(Sn), which leaves", "length_ang": 2.11, "bond_order": 0.42, "charge": -0.85, "hydrogen_bonds_accepted": 0}, {"atoms": "Sn6–F7", "group": "F", "length_ang": 1.985, "bond_order": 0.5, "charge": -0.66, "hydrogen_bonds_accepted": 0, "angle_from_the_leaving_atom": 89}, {"atoms": "Sn6–F8", "group": "F", "length_ang": 1.989, "bond_order": 0.5, "charge": -0.66, "hydrogen_bonds_accepted": 0, "angle_from_the_leaving_atom": 171}, {"atoms": "Sn6–F9", "group": "F", "length_ang": 1.989, "bond_order": 0.49, "charge": -0.66, "hydrogen_bonds_accepted": 0, "angle_from_the_leaving_atom": 93}, {"atoms": "Sn6–O10", "group": "O(O)", "length_ang": 2.089, "bond_order": 0.49, "charge": -0.53, "hydrogen_bonds_accepted": 1, "angle_from_the_leaving_atom": 87}, {"atoms": "Sn6–O12", "group": "OH₂", "length_ang": 2.177, "bond_order": 0.36, "charge": -0.71, "hydrogen_bonds_accepted": 0, "angle_from_the_leaving_atom": 82}]}, {"point": "saddle 3", "what": "Between the two ends of its descents, Sn6–O5 breaks.", "unstable_mode_per_cm": "59i", "that_mode_mostly_changes": ["O5–Sn6"], "free_energy_at_25_C_kJ_per_mol": {"ωB97M-V": -93.7, "PBE0-D3(BJ)": -80.0, "r²SCAN-D4": -110.5, "LC-ωPBE-D3(BJ)": -87.2, "ωB97M-V in C-PCM": -103.9}, "energy_without_thermal_terms_by_ωB97M-V_kJ_per_mol": -172.5, "centre": "Sn6", "centre's_charge": 2.09, "centre's_neighbours": [{"atoms": "Sn6–O5", "group": "OH(Sn), which leaves", "length_ang": 3.485, "bond_order": 0, "charge": -0.88, "hydrogen_bonds_accepted": 1}, {"atoms": "Sn6–F7", "group": "F", "length_ang": 1.969, "bond_order": 0.53, "charge": -0.64, "hydrogen_bonds_accepted": 0, "angle_from_the_leaving_atom": 160}, {"atoms": "Sn6–F8", "group": "F", "length_ang": 2.03, "bond_order": 0.43, "charge": -0.62, "hydrogen_bonds_accepted": 1, "angle_from_the_leaving_atom": 74}, {"atoms": "Sn6–F9", "group": "F", "length_ang": 2.002, "bond_order": 0.48, "charge": -0.67, "hydrogen_bonds_accepted": 0, "angle_from_the_leaving_atom": 109}, {"atoms": "Sn6–O10", "group": "O(O)", "length_ang": 2.023, "bond_order": 0.64, "charge": -0.56, "hydrogen_bonds_accepted": 0, "angle_from_the_leaving_atom": 61}, {"atoms": "Sn6–O12", "group": "OH", "length_ang": 1.998, "bond_order": 0.62, "charge": -0.86, "hydrogen_bonds_accepted": 1, "angle_from_the_leaving_atom": 72}]}, {"point": "the products' complex", "molecules": "SnH₅O₄F₃ + SnH₆O₅", "free_energy_at_25_C_kJ_per_mol": {"ωB97M-V": -120.4, "PBE0-D3(BJ)": -110.4, "r²SCAN-D4": -140.5, "LC-ωPBE-D3(BJ)": -117.0, "ωB97M-V in C-PCM": -119.0}, "energy_without_thermal_terms_by_ωB97M-V_kJ_per_mol": -210.3, "centre": "Sn6", "centre's_charge": 2.09, "centre's_neighbours": [{"atoms": "Sn6–O5", "group": "OH₂(Sn), which leaves", "length_ang": 4.03, "bond_order": 0, "charge": -0.72, "hydrogen_bonds_accepted": 0}, {"atoms": "Sn6–F7", "group": "F", "length_ang": 1.987, "bond_order": 0.5, "charge": -0.66, "hydrogen_bonds_accepted": 0}, {"atoms": "Sn6–F8", "group": "F", "length_ang": 1.987, "bond_order": 0.5, "charge": -0.66, "hydrogen_bonds_accepted": 0}, {"atoms": "Sn6–F9", "group": "F", "length_ang": 1.983, "bond_order": 0.5, "charge": -0.66, "hydrogen_bonds_accepted": 0}, {"atoms": "Sn6–O10", "group": "O(O)", "length_ang": 2.073, "bond_order": 0.5, "charge": -0.53, "hydrogen_bonds_accepted": 1}, {"atoms": "Sn6–O12", "group": "OH₂", "length_ang": 2.148, "bond_order": 0.38, "charge": -0.72, "hydrogen_bonds_accepted": 0}, {"atoms": "Sn6–O13", "group": "OH₂", "length_ang": 2.154, "bond_order": 0.37, "charge": -0.71, "hydrogen_bonds_accepted": 0}]}], "barrier": {"at_25_C_kJ_per_mol": {"ωB97M-V": 59.4, "PBE0-D3(BJ)": 55.2, "r²SCAN-D4": 59.2, "LC-ωPBE-D3(BJ)": 61.9, "ωB97M-V in C-PCM": 64.2}, "range_over_the_methods_kJ_per_mol": 9.0, "that_range_as_percent_of_ωB97M-V's_barrier": 15, "by_ωB97M-V_it_runs": "from intermediate 3, a side well that is reached more easily than that top, to saddle 3", "its_parts_by_ωB97M-V_kJ_per_mol": {"energy_in_a_vacuum": 70.6, "the_continuum": -11.3, "zero_point_energy": 0.0, "thermal_enthalpy": 0.2, "minus_T_times_entropy": -0.1}, "the_same_rise_by_the_structures'_B3LYP-D4_kJ_per_mol": 54.5}, "rates": [{"celsius": 25, "barrier_by_ωB97M-V_kJ_per_mol": 59.4, "log10_of_the_rate_per_second_with_1_mol_per_L_of_etchant": {"ωB97M-V": 2.4, "PBE0-D3(BJ)": 3.1, "r²SCAN-D4": 2.4, "LC-ωPBE-D3(BJ)": 1.9, "ωB97M-V in C-PCM": 1.6}}, {"celsius": 80, "barrier_by_ωB97M-V_kJ_per_mol": 59.7, "log10_of_the_rate_per_second_with_1_mol_per_L_of_etchant": {"ωB97M-V": 4.0, "PBE0-D3(BJ)": 4.7, "r²SCAN-D4": 4.1, "LC-ωPBE-D3(BJ)": 3.7, "ωB97M-V in C-PCM": 3.3}}], "other_minima": [{"point": "intermediate 3", "what": "an intermediate with the bond whole, and a new group other than water on the metal", "molecules": "Sn₂H₁₁O₉F₃", "free_energy_at_25_C_kJ_per_mol": {"ωB97M-V": -153.1, "PBE0-D3(BJ)": -135.2, "r²SCAN-D4": -169.7, "LC-ωPBE-D3(BJ)": -149.2, "ωB97M-V in C-PCM": -168.1}, "energy_without_thermal_terms_by_ωB97M-V_kJ_per_mol": -231.8, "centre": "Sn6", "centre's_charge": 2.08, "centre's_neighbours": [{"atoms": "Sn6–O5", "group": "OH(Sn), which leaves", "length_ang": 2.103, "bond_order": 0.43, "charge": -0.85, "hydrogen_bonds_accepted": 0}, {"atoms": "Sn6–F7", "group": "F", "length_ang": 1.985, "bond_order": 0.5, "charge": -0.66, "hydrogen_bonds_accepted": 0, "angle_from_the_leaving_atom": 88}, {"atoms": "Sn6–F8", "group": "F", "length_ang": 1.989, "bond_order": 0.5, "charge": -0.66, "hydrogen_bonds_accepted": 0, "angle_from_the_leaving_atom": 175}, {"atoms": "Sn6–F9", "group": "F", "length_ang": 1.985, "bond_order": 0.5, "charge": -0.66, "hydrogen_bonds_accepted": 0, "angle_from_the_leaving_atom": 91}, {"atoms": "Sn6–O10", "group": "OH(O)", "length_ang": 2.224, "bond_order": 0.32, "charge": -0.41, "hydrogen_bonds_accepted": 0, "angle_from_the_leaving_atom": 86}, {"atoms": "Sn6–O12", "group": "OH", "length_ang": 2.044, "bond_order": 0.52, "charge": -0.86, "hydrogen_bonds_accepted": 2, "angle_from_the_leaving_atom": 88}]}], "net_reaction": {"about": "That bond's reaction with the neutral reagent, between separate molecules in the continuum with no explicit water, each at 1 mol/L but for water, which is pure. Against eight measured equilibria, ωB97M-V's net reactions are 28 kJ/mol (109%) too favourable for the four in which HF replaces a borate's OH, and 6 (47%) off on average for the rest.", "smiles": "OO + [OH][Sn]([OH])([OH])[O][Sn]([F])([F])[F] >> O[O][Sn]([F])([F])[F] + [OH][Sn]([OH])([OH])[OH]", "free_energy_at_25_C_kJ_per_mol": {"ωB97M-V": 25.6, "PBE0-D3(BJ)": 22.9, "r²SCAN-D4": 17.4, "LC-ωPBE-D3(BJ)": 28.9, "CCSD(T)": 29.6, "ωB97M-V in C-PCM": 27.0}, "energy_without_thermal_terms_by_ωB97M-V_kJ_per_mol": 36.4}, "other_saddles_or_held_points": {"about": "These are the structures' own B3LYP-D4 energies, with no thermal terms, above the reactants' complex. None is on the paths above.", "list": [{"between": ["intermediate 3", "intermediate 2"], "is_a_saddle": true, "energy_kJ_per_mol": 10.7, "changing_bonds_ang": ["O–H 1.23", "O–H 1.19"]}, {"between": ["the reactants' complex", "intermediate 3"], "is_a_saddle": true, "energy_kJ_per_mol": 43.3, "changing_bonds_ang": ["Sn–O 2.95"]}, {"between": ["intermediate 2", "an intermediate with the bond whole, and a new group other than water on the metal"], "is_a_saddle": true, "energy_kJ_per_mol": 52.0, "changing_bonds_ang": ["Sn–O 2.38", "O–H 1.20", "O–H 1.23"]}, {"between": ["intermediate 2", "a side reaction's product"], "is_a_saddle": true, "energy_kJ_per_mol": 54.2, "changing_bonds_ang": ["Sn–O 2.37", "O–H 1.21", "O–H 1.23"]}, {"between": ["intermediate 3", "an intermediate with the bond whole, and a new group other than water on the metal"], "is_a_saddle": true, "energy_kJ_per_mol": 54.4, "changing_bonds_ang": ["O–H 1.21", "O–H 1.22"]}, {"between": ["the products' complex", "an intermediate with the bond whole, and a new group other than water on the metal"], "is_a_saddle": true, "energy_kJ_per_mol": 61.4, "changing_bonds_ang": ["O–Sn 3.07"]}, {"between": ["the products' complex", "intermediate 3"], "is_a_saddle": false, "energy_kJ_per_mol": 86.2, "changing_bonds_ang": ["O–Sn 3.65"]}]}, "starts_in_the_search": 11160, "series": ["MF₃–OM(OH)₃, in which what changes is the element M", "SnF₃–OSn(OH)₃ with each etchant"], "structures_ang": {"the separate cluster": ["O 1.405 0.342 2.378", "Sn 0.069 -0.420 1.141", "O -1.552 -0.878 2.164", "O 0.621 -1.930 -0.001", "O -0.396 0.989 -0.194", "Sn -0.381 1.027 -2.115", "F -0.782 2.805 -2.762", "F -1.673 -0.108 -3.007", "F 1.302 0.576 -2.963", "H 2.211 0.614 1.904", "H -1.670 -0.295 2.935", "H 0.848 -2.720 0.520"], "the reactants' complex": ["O -2.532 0.780 0.161", "Sn 0.384 -1.277 -0.905", "O -1.601 -1.468 -0.568", "O 0.579 -2.704 -2.324", "O 0.265 0.198 0.646", "Sn -0.850 1.916 0.873", "F 0.718 2.966 1.471", "F -2.036 3.501 0.835", "F -1.363 1.430 2.724", "O 2.942 -1.066 2.337", "O 1.809 -0.306 2.795", "O -0.337 2.374 -1.161", "O 0.863 0.320 -2.052", "O 1.699 -2.182 0.299", "H 0.872 0.110 -3.000", "H -2.044 -2.012 -1.239", "H 0.076 -2.484 -3.124", "H 0.808 -0.003 1.456", "H 1.380 -0.900 3.439", "H -2.269 -0.155 -0.188", "H 0.148 1.597 -1.638", "H -3.075 1.210 -0.522", "H -1.080 2.651 -1.726", "H 2.085 -2.966 -0.124", "H 2.558 -1.533 1.535"], "saddle 1": ["O 3.176 -0.291 -0.849", "Sn 1.297 -0.263 -0.187", "O 1.843 0.653 1.739", "O 0.637 1.497 -0.970", "O -0.405 -0.798 0.672", "Sn -1.892 0.260 1.393", "F -3.192 -0.817 0.252", "F -0.538 1.353 2.497", "F -2.470 -0.702 3.019", "O -1.885 1.068 -1.478", "O -1.977 -0.241 -2.084", "O 0.515 -1.354 -1.938", "O -2.969 1.922 1.310", "O 1.938 -2.246 0.595", "H 3.382 0.536 -1.315", "H 1.009 1.014 2.159", "H 1.217 1.834 -1.672", "H -0.893 1.245 -1.428", "H -2.489 -0.717 -1.386", "H 1.026 -1.248 -2.759", "H -0.406 -1.015 -2.119", "H 2.488 1.381 1.695", "H -3.676 1.832 0.649", "H 1.394 -2.584 1.329", "H 2.868 -2.320 0.875"], "intermediate 1": ["O 1.302 1.544 -0.020", "Sn 0.947 -0.452 -0.813", "O 2.292 -0.179 -2.260", "O -0.758 0.006 -1.858", "O 0.003 -0.983 0.828", "Sn -1.456 -0.084 1.865", "F -0.661 -0.532 3.639", "F -3.025 0.785 2.758", "F -2.583 -1.730 1.724", "O -2.454 0.595 -0.095", "O -2.570 2.029 -0.169", "O 2.787 -1.027 0.318", "O -0.620 1.800 1.620", "O 0.845 -2.604 -1.393", "H 0.579 1.781 0.673", "H -0.587 2.337 2.427", "H -0.624 0.681 -2.543", "H -1.815 0.365 -0.892", "H -1.835 2.305 0.445", "H 2.622 -1.570 1.110", "H 3.484 -1.478 -0.190", "H 1.846 0.023 -3.099", "H 1.332 2.256 -0.682", "H 0.879 -2.790 -2.349", "H 0.071 -3.081 -1.044"], "saddle 2": ["O -1.538 -1.721 0.932", "Sn -0.385 -0.376 1.915", "O 1.229 -1.520 2.318", "O -0.601 0.201 3.805", "O 0.364 0.758 0.458", "Sn -0.398 1.153 -1.375", "F -1.100 1.398 -3.215", "F 0.503 2.920 -1.448", "F -2.138 1.850 -0.634", "O 1.372 0.282 -2.285", "O 1.125 -1.035 -2.809", "O -1.323 -0.817 -1.511", "O -2.299 0.832 1.781", "O 2.748 0.075 -0.329", "H -1.164 -2.615 1.010", "H 1.678 -1.789 1.500", "H 0.127 -0.155 4.342", "H 2.197 0.135 -1.379", "H 1.163 -0.877 -3.771", "H -0.732 -1.388 -2.043", "H -1.446 -1.271 -0.608", "H -2.386 1.306 0.913", "H -2.373 1.509 2.476", "H 1.955 0.372 0.226", "H 3.424 0.772 -0.269"], "intermediate 2": ["O 0.419 -0.024 1.500", "Sn -0.842 1.203 0.443", "O 0.855 2.016 -0.666", "O -2.489 0.050 1.432", "O -0.733 -0.322 -1.039", "Sn 0.795 -1.645 -1.644", "F -0.605 -2.953 -2.164", "F 2.217 -3.010 -1.916", "F 0.873 -0.901 -3.486", "O 2.165 -0.164 -1.101", "O 2.819 -0.369 0.168", "O 0.578 -2.349 0.404", "O -2.206 2.040 -0.764", "O -0.887 2.695 1.793", "H 1.320 -2.881 0.742", "H 1.389 2.666 -0.177", "H -3.358 0.126 0.997", "H -1.489 -0.296 -1.649", "H 2.106 -0.128 0.813", "H -2.322 -0.904 1.542", "H 0.480 -1.543 1.017", "H 0.377 0.132 2.457", "H -2.601 2.818 -0.339", "H 1.472 1.248 -0.925", "H -0.331 2.495 2.562"], "saddle 3": ["O 0.332 -0.447 -3.135", "Sn 0.233 0.671 -1.469", "O 0.754 1.661 0.407", "O 1.477 -0.841 -0.540", "O -1.415 -0.034 -0.537", "Sn -0.841 -1.420 2.609", "F -0.251 -1.589 4.480", "F 0.299 0.256 2.503", "F -1.943 -3.080 2.807", "O -2.585 -0.462 2.248", "O -2.459 0.856 1.685", "O 0.439 -2.264 1.328", "O -0.456 2.432 -2.149", "O 2.230 1.523 -2.011", "H 0.002 0.052 -3.900", "H 0.323 2.527 0.513", "H 1.916 -1.438 -1.170", "H -1.807 -0.806 -0.973", "H -2.142 0.642 0.758", "H 0.133 -3.137 1.028", "H 1.041 -1.423 0.179", "H -1.414 2.490 -2.000", "H 2.824 1.723 -1.266", "H 0.564 1.134 1.239", "H 2.746 0.976 -2.631"], "the products' complex": ["O 1.622 1.690 -2.989", "Sn 0.713 0.270 -1.930", "O 0.919 -1.292 -3.191", "O -1.284 0.185 -1.685", "O 0.456 1.930 -0.512", "Sn -1.173 -0.355 2.379", "F -2.150 1.014 3.438", "F -0.161 -1.091 3.923", "F -2.605 -1.700 2.649", "O 0.307 1.010 1.886", "O 1.646 0.503 2.060", "O -2.260 0.327 0.657", "O -0.314 -1.792 1.023", "O 1.575 -0.711 -0.381", "H 1.972 1.317 -3.815", "H 0.887 -1.007 -4.119", "H -1.669 -0.564 -2.170", "H 1.197 2.559 -0.510", "H 1.818 0.073 1.183", "H -1.837 0.256 -0.283", "H -2.630 1.223 0.736", "H 0.469 -1.457 0.465", "H 0.332 1.621 0.450", "H -0.062 -2.646 1.415", "H 2.234 -1.360 -0.681"], "intermediate 3": ["O 0.009 -2.858 1.226", "Sn 0.488 -1.541 -0.209", "O -1.576 -1.121 -0.750", "O 0.727 -2.911 -1.656", "O 0.243 0.073 1.169", "Sn -0.551 2.018 1.098", "F 1.187 2.666 1.806", "F -1.184 3.894 0.905", "F -1.378 1.798 2.888", "O 0.378 2.156 -0.919", "O -0.590 2.440 -1.946", "O -2.084 1.282 -0.036", "O 2.598 -1.688 0.506", "O 1.239 -0.084 -1.444", "H 2.705 -1.935 1.442", "H -1.889 -0.180 -0.497", "H 0.427 -3.785 -1.358", "H 0.654 -0.120 2.028", "H -1.402 2.012 -1.572", "H -1.777 -1.252 -1.693", "H -2.967 1.580 0.234", "H -0.370 -2.417 2.003", "H 3.146 -0.896 0.363", "H 1.177 -0.324 -2.383", "H 0.790 1.194 -1.207"]}, "run_times": ["search by a learned potential (OrbMol-v2) plus a model of solvation (25 atoms): 703 s on 32 vCPUs (AMD EPYC).", "convergence of saddles, with the descents to their ends, by B3LYP-D4 in C-PCM water, in PySCF, 17 runs (25 atoms): 461 to 3,702 s each on 16 vCPUs (AMD EPYC, Intel Xeon).", "relaxation of the lowest candidates by B3LYP-D4 in C-PCM water, in PySCF, 11 runs (25 atoms): 147 to 661 s each on 16 vCPUs (AMD EPYC, Intel Xeon).", "search by a learned potential (OrbMol-v2) plus a model of solvation, 6 runs (12 to 25 atoms): 78 to 2,326 s each on 16 vCPUs (AMD EPYC, Intel Xeon).", "vibrations by B3LYP-D4 in C-PCM water, in PySCF, 9 runs (25 atoms): 606 to 979 s each on 32 vCPUs (AMD EPYC, Intel Xeon).", "def2-TZVPD single points in PySCF, in four functionals in SMD water, and in ωB97M-V also in C-PCM and a vacuum, 19 runs (25 atoms): 602 to 1,306 s each on 8 vCPUs (AMD EPYC, Intel Xeon).", "relaxation of the lowest candidates by B3LYP-D4 in C-PCM water, in PySCF (12 atoms): 411 s on 8 vCPUs (AMD EPYC).", "vibrations by B3LYP-D4 in C-PCM water, in PySCF (12 atoms): 161 s on 16 vCPUs (AMD EPYC).", "relaxation of the lowest candidates by B3LYP-D4 in C-PCM water, in PySCF, 4 runs (4 to 13 atoms): 19 to 130 s each on 4 vCPUs (AMD EPYC).", "vibrations by B3LYP-D4 in C-PCM water, in PySCF, 4 runs (4 to 13 atoms): 13 to 184 s each on 4 vCPUs (AMD EPYC, Intel Xeon).", "search by a learned potential (OrbMol-v2) plus a model of solvation, 3 runs (4 to 9 atoms): 20 to 143 s each on 4 vCPUs (AMD EPYC).", "def2-TZVPD single points in PySCF, in four functionals in SMD water, and in ωB97M-V also in C-PCM and a vacuum, 5 runs (4 to 13 atoms): 22 to 264 s each on 4 vCPUs (AMD EPYC, Intel Xeon)."]}